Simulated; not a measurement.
{"formula": "CaO", "space_group": "Fm-3m", "property": "relaxed structure and ground state", "method": {"name": "RPBE", "program": "dft", "in_general": "The crystal is relaxed with density functional theory in a plane-wave PAW code, using RPBE, a GGA functional, with spin. DFT starts from a learned potential's guess (PET-MAD or PET-OMat) where that lies near the starting structure, and from the starting structure too where the guess goes far. A few collinear magnetic orders are tried wherever a moment survives, and the relaxation keeps the starting symmetry unless such an order lowers it. All this is at 0 K, for perfectly ordered crystals, without zero-point energy, spin–orbit coupling, a Hubbard U or long-range dispersion forces."}, "values": {"volume_Å3_per_atom": 14.61, "density_g_per_cm3": 3.19, "formation_energy_eV_per_atom": -2.758, "band_gap_eV": 3.77, "least_direct_gap_eV": 4.15, "magnetic_order": "none"}, "structure": {"cell": {"a": 4.889}, "sites": [["Ca", "4a", 0, 0, 0], ["O", "4b", 0.5, 0.5, 0.5]], "relaxed_in": "RPBE", "starting_structure": "a measured one from the Crystallography Open Database", "before_relaxation": {"space_group": "Fm-3m", "cell": {"a": 4.811}, "sites": [["Ca", "4a", 0, 0, 0], ["O", "4b", 0.5, 0.5, 0.5]]}}, "measured": ["Measured at 300 K: a = 4.811 Å (Fiquet et al., Physics and Chemistry of Minerals, 1999; COD 9006712). The relaxed volume is 4.9% larger."], "notes_on_the_results": {"notes": ["Relaxed CaO: space group Fm-3m, 2 atoms in the primitive cell, 14.61 Å³ per atom, 3.19 g/cm³", "Neighbours: Ca has 6 O at 2.44 Å [CaO₆ octahedron]. O has 6 Ca at 2.44 Å. The shortest Ca–Ca distance is 3.46 Å.", "Formation energy: −2.758 eV per atom, from fcc Ca (space group Fm-3m) and O₂ molecules.", "Magnetism: no moments survive from a start with parallel spins.", "Band gap (RPBE): 3.77 eV, indirect, from Γ to X. The least direct gap is 4.15 eV, at X."]}, "run_times": {"this_calculation": ["RPBE single point, 2 runs (2 atoms): 1 s (11×11×11 k-mesh) and 2 s (7×7×7 k-mesh, spin-polarised) on 4 vCPUs (Intel Xeon).", "RPBE relaxation (2 atoms, 7×7×7 k-mesh, 5 steps): 4 s on 4 vCPUs (Intel Xeon).", "RPBE single point with band energies, 2 runs (2 atoms, 7×7×7 k-mesh): 1 s (bands at 73 k-points) and 4 s (bands at 5 k-points) on 4 vCPUs (Intel Xeon).", "Together these used 48 vCPU-seconds."]}}